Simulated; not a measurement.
{"formula": "InZr4S8", "space_group": "R-3m", "property": "optical response and colour of a metal", "method": {"name": "r²SCAN+rVV10", "program": "dft", "known_error": "In our tests on 21 metals, its reflectance near 633 nm missed the measured one by 4 percentage points in the median, but by 19 to 28 in copper, TiN and AuAl₂, and in an earlier test by 38 in VN."}, "notes": ["The spectrum is that of independent particles, without local fields or spin–orbit coupling. The free electrons' damping isn't calculated, but taken as 0.1 eV. The transitions between bands are smeared by 0.1 eV, and their lifetimes, which would smooth peaks and dips, are left out.", "A reflectance is a flat surface's at normal incidence, and the colour is that of its mirror reflection in daylight. They and ε are means over polarisations. The film is free-standing and has that mean ε, and the sunlight is AM1.5G. The sphere is far smaller than the wavelength, and a value for a range is a mean over photon energy.", "The lowest plasmon is taken as the first energy at which ε₁ rises through zero with an ε₂ under 2, or under 5 if that zero is sharp. The strongest peak of energy loss can lie far higher. Over 8 eV ε₁ often grazes zero, so the plasmon can be many eV wide, and another zero could have counted. Its energy hasn't been tested against measurement."], "values": {"unscreened_plasma_energy_of_free_electrons_eV": 1.98, "least_unscreened_plasma_energy_over_polarisations_eV": 0.83, "polarisation_of_plasmon_and_onset": "across c", "lowest_plasmon_eV": 18.58, "interband_onset_eV": null, "reflectance_percent": {"450 nm": 40, "550 nm": 29, "633 nm": 25, "650 nm": 25}, "permittivity_at_633_nm": {"ε1": 8.2, "ε2": 3.3}, "interband_ε2": {"0.5 eV": 10, "0.75 eV": 3.6, "1 eV": 2.7, "1.25 eV": 3.1, "1.5 eV": 3.3, "2 eV": 3.3, "3 eV": 8.1, "5 eV": 5.1}, "colour_CIELAB": {"L*": 61, "a*": 0, "b*": -12, "C*": 12}, "sunlight_absorbed_by_an_opaque_piece_percent": 71, "daylight_through_a_10_nm_film_percent": 57, "width_of_hyperbolic_range_eV": 0.12, "absorption_of_a_small_sphere_in_water_um2_per_um3": {"400 to 700 nm": 9.8, "700 to 1350 nm": 5.0}, "mean_interband_ε2_from_800_to_2500_nm": 3.8}, "structure": {"cell": {"a": 7.27, "c": 21.219}, "sites": [["In", "3a", 0, 0, 0], ["Zr", "3b", 0, 0, 0.5], ["Zr", "9d", 0.5, 0, 0.5], ["S", "6c", 0, 0, 0.2359], ["S", "18h", 0.1671, 0.8329, 0.5709]], "relaxed_in": "r²SCAN+rVV10", "starting_structure": "a calculated one from the Alexandria database"}, "ground_state": {"method": "r²SCAN+rVV10", "program": "dft", "energy_above_hull_meV_per_atom": 26, "magnetic_order": "none"}, "notes_on_the_results": {"notes": ["The free electrons' plasma energy is 1.98 eV (2.4 across c and 0.8 along c). The plasmon is given for light polarised across c, where the crystal conducts best. That polarisation's ε₁ first rises through zero at 0.92 eV, but with an ε₂ of 3.0 that is too damped to count as a plasmon. With such a loss a zero counts only if its width is under a fifth of its energy, and this one's width is 0.27 eV, which depends on the assumed damping. The lowest zero that is sharp, or has little loss, is the plasmon at 18.58 eV.", "Up to 8 eV, the mean ε₂ of the transitions between bands has local peaks of 13 at 2.8 eV and 9.9 at 6.1 eV. For light polarised across c, the ε₂ of the transitions between bands is already over 1 at 0.3 eV, the lowest energy that is looked at, so no onset is given. A clear window, in which it stays under 1 just above the plasmon, is looked for only where the plasmon lies under 5 eV.", "At 633 nm, depending on the polarisation, it reflects 27% across c and 22% along c, a contrast of 6 points by the unrounded values.", "Between 0.5 and 5 eV, a small sphere of it in water absorbs with its most prominent peak at 0.82 eV, where its cross-section for each volume is 15 μm² per μm³ and ε is −2.7 + 3.9i for the polarisation that absorbs most. By 5 eV that cross-section has risen further, to 24. The sphere's plasmon needs ε₁ near −3.5 and a small ε₂.", "From 0.63 eV to 0.75 eV the crystal is hyperbolic: ε₁ is negative for one polarisation and positive for another, and in both larger in size than ε₂. The loss matters least at 0.68 eV, where ε is −8.1 + 6.4i across c and 5.6 + 4.2i along c. Its lower end is set by the positive ε₁, and just beyond it ε is 4.5 + 4.7i along c. Its upper end is set by the negative ε₁, and just beyond it ε is −4.6 + 4.7i across c."]}, "run_times": {"this_property": ["r²SCAN+rVV10 single point with independent-particle optics (13 atoms, 200 k-points, 110 empty bands, k·p interpolation between the k-points): 93 min on 4 vCPUs (AMD EPYC)."]}}